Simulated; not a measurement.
{"formula": "NaCdCrCl6", "space_group": "P-31c", "property": "effective masses", "method": {"name": "r²SCAN+U+rVV10 without spin–orbit coupling or phonons, as the bare bands' conductivity masses, averaged over each edge's carriers at 300 K", "program": "The DFT code and BoltzTraP2 26.3.1"}, "notes": ["A carrier's mass is the harmonic mean over directions.", "The distance to the next band is the least at one k-point, among the states within 0.1 eV of the edge.", "The masses are averaged over magnetic domains.", "The moments are held in their order, which a real crystal may have lost at 300 K. Another order, even of nearly the same energy, can halve or double a heavy mass.", "These masses can depend strongly on the U, and with the same U two codes differed by a quarter in one of our tests. Real carriers in such a crystal may hop as small polarons, which are left out.", "The remaining notes are on the crystal's structure and ground state.", "In our tests on five chlorides and bromides, the gap in r²SCAN with a U was up to 1.5 eV too narrow.", "r²SCAN+U+rVV10 can choose the wrong magnetic order, or give one to a crystal that really has none."], "caution": "Some of these results are doubtful; see the notes after them.", "values": {"electron_mass_mₑ": 17, "electron_masses_by_direction_mₑ": {"in the ab plane": 21, "along c": 12}, "electron_density_of_states_mass_mₑ": 13, "effective_density_of_conduction_states_at_300_K_per_cm3": 1.2e+21, "distance_to_the_next_conduction_band_of_its_spin_eV": 0.0, "hole_mass_mₑ": 5.0, "hole_masses_by_direction_mₑ": {"in the ab plane": 5.7, "along c": 4.1}, "hole_density_of_states_mass_mₑ": 4.6, "effective_density_of_valence_states_at_300_K_per_cm3": 2.5e+20, "distance_to_the_next_valence_band_of_its_spin_eV": 0.0}, "structure": {"cell": {"a": 6.426, "c": 11.796}, "sites": [["Na", "2b", 0, 0, 0], ["Cd", "2c", "1/3", "2/3", 0.25], ["Cr", "2d", "2/3", "1/3", 0.25], ["Cl", "12i", 0.0306, 0.3727, 0.633]], "relaxed_in": "r²SCAN+U+rVV10 (U = 1 eV on Cr)", "starting_structure": "a calculated one from the Alexandria database"}, "ground_state": {"method": "r²SCAN+U+rVV10", "program": "dft", "energy_above_hull_meV_per_atom": 12, "magnetic_order": "antiferromagnetic"}, "notes_on_the_results": {"notes": ["The magnetic cell is twice as large as the crystal's primitive cell. That folds the bands, so the next band can be the same one, brought from another wavevector.", "A check of the slopes at some points suggests that the interpolation makes the electrons about 8% too heavy."], "on_the_method": {"known_error": "We have no test on magnets or on bands as narrow as its electrons' and holes', whose masses depend strongly on the functional and the U, and whose real carriers often hop as small polarons."}}, "run_times": {"this_property": ["r²SCAN+U+rVV10 single point with band energies, 8 runs (36 atoms, 72 k-points, spin-polarised): from 89 s (bands at 8 k-points) to 14 min (bands at 160 k-points) on 16 vCPUs (Intel Xeon), summing to 46 min.", "BoltzTraP2, band interpolation and Boltzmann transport (36 atoms, 38 bands, 236 irreducible k-points): 21 s on 4 vCPUs (AMD EPYC).", "Together these used 12 vCPU-hours."]}}